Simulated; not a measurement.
{"formula": "Sr2NiN2", "space_group": "I4/mmm", "property": "altermagnetism and spin splitting", "method": {"name": "r²SCAN", "program": "dft", "known_error": "Its classing of a given order agreed with a second analysis for all 137 antiferromagnets in our tests, so it is as sure as the calculated order and structure."}, "notes": ["These values belong to the calculated collinear order, which may well not be the real one, and another order would have others.", "In the calculated order, spins are opposed in half of the Ni–Ni pairs at 3.82 Å and in all at 5.40 Å. The real crystal's pattern can be another.", "The remaining notes are on the crystal's structure and ground state.", "r²SCAN can choose the wrong magnetic order, or give one to a crystal that really has none."], "caution": "The crystal's structure or ground state is in some doubt; see the notes after the results.", "values": {"is_altermagnet": false, "largest_spin_moment_within_a_sphere_μB": 1.06}, "structure": {"cell": {"a": 3.819, "c": 12.442}, "sites": [["Sr", "4e", 0, 0, 0.3515], ["Ni", "2a", 0, 0, 0], ["N", "4e", 0, 0, 0.14]], "relaxed_in": "r²SCAN", "starting_structure": "a calculated one from the Materials Project"}, "ground_state": {"method": "r²SCAN", "program": "dft", "energy_above_hull_meV_per_atom": 0, "magnetic_order": "antiferromagnetic", "kind_of_order_is_decided_in_this_method": false}, "notes_on_the_results": {"notes": ["It isn't an altermagnet, since a translation takes one spin's atoms to the other's, which makes the two spins' bands the same at every k-point. None of the orders that were searched is one.", "The remaining notes are on the crystal's structure and ground state.", "The magnetic order is undecided, since the states that were compared may fill their orbitals differently.", "In its magnetic order, a distortion strains the crystal by up to 0.3%, which is averaged out in the structure that is given.", "Without a U, the gap in r²SCAN of a compound with moments on an open d shell can be several times too narrow."]}}